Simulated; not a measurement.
{"film": "amorphous In–Zn oxide (In:Zn = 1:2)", "defect": "one added H", "method": "Plane-wave PAW DFT in VASP 6.6.1, with the potentials In_d, Ga_d_GW, Zn, O and H, at 450 eV, in a periodic amorphous cell of about 72 metal atoms, made self-consistent at the one k-point (¼, ¼, ¼). Each run begins with a rough one in PBEsol, which in a charged cell gives a BRMIX warning, as it starts from neutral atoms. Every run is a single point at a structure that r²SCAN relaxed in our DFT code, in a cell that a learned potential had quenched. A defect's structure is a minimum from a search about one site. It needn't be the lowest there, nor its charge the stable one. The cell has one defect for about 100 O, and a uniform background cancels any charge. Its O are matched to the perfect film's by the least movement, which also names any vacant site, and a distance from the defect is from the nearest of that site and its H. r²SCAN and LAK are meta-GGAs, and HSE06 is a screened hybrid. A shift is a core electron's binding energy, as XPS sees it, less its element's mean in the perfect cell. An initial-state shift has no hole, and is that of the depth of r²SCAN's 1s level, for the metals too. A shift with the hole comes from the cost in total energy of taking an electron from one atom's O 1s, In 3d, Ga 2p or Zn 2p shell and out of the cell, while the valence electrons relax, without spin, and the atoms and the other core electrons are held. That cost less the 1s level's depth is set against its mean over eight O, or two atoms of that metal, drawn at random from the perfect cell, and the difference is added to the initial-state shift. A defect's cell is aligned with the perfect one on the levels of the half of the atoms that lie furthest from the defect. The atoms described are any hydroxyl's O, the nearest metal to any H on metal and, where electrons are trapped, the nearby metal or pair of metals whose spheres gain most s electrons in r²SCAN. Beside an H, those must also match the metals that hold the electrons in our DFT code. If that leaves no O or no metal, the most changed one is added, which is that within 4 Å whose 1s level the defect moves most, up or down. In, Ga and Zn count as bonded to O within 2.65, 2.35 and 2.5 Å, and to H within 2.45, 2.2 and 2.25, and H to O within 1.3.", "film's_making": "The film is modelled by 7 cubic, periodic and stoichiometric cells of 156 atoms, with no surface and no hydrogen of their own. A learned potential cooled each from a melt, at 10 K/ps from 1,900 to 700 K, at no pressure. 1 more of this film's cells was dropped for beginning to crystallise. r²SCAN relaxed the cells to zero pressure, though a cube keeps a shear stress of about 1 GPa, and aged them: it put a vacancy (neutral, and +2) or a proton at each O, or a hydride beside each metal atom, relaxed, undid that and relaxed again, and kept any form that was over 0.04 eV lower with no O–O or metal–metal bond. A wider search can still find lower ones. A sputtered or ALD film isn't made so, and its structure may differ.", "known_errors": "An initial-state shift can have the wrong sign beside a defect: in our first 450 or so defects, r²SCAN's hole added 0.4 to 1.0 eV at a hydroxyl, and took 0.3 to 1.0 eV from a metal with trapped electrons, 0.2 ± 0.1 from a hydride's metal and 0.1 ± 0.2 from an O beside a vacancy. Beside a charged defect that was alone, with no free carriers, the shifts would be roughly 0.2 eV higher for each positive charge and lower for each negative one, which can be 100% of them, and that isn't added. The few drawn atoms leave the zero of the shifts with a hole unsure by about 0.04 eV, or 8% of a shift of 0.5 eV. In five defects' cells, a cutoff of 600 eV or four k-points moved r²SCAN's shifts by at most 0.01 eV, or 2% of their mean size. Between gases, such shifts were within about 5% of those of PySCF with all electrons, though each metal had only two or three gases. No larger cell was tried, and no second code has repeated a film.", "lab_check": "Against hydroxyls' measured O 1s shifts in eight crystalline hydroxides and oxyhydroxides, r²SCAN's were 14% (0.16 eV) off on average, mostly too small, which passes our bar of 25%. LAK's and HSE06's were 12% off. In amorphous InGaZnO₄, ZnGa₂O₄ and ZnAl₂O₄, seven separations of O 1s from a metal's line, less the same in that metal's own oxide, were 92% (0.23 eV) off in r²SCAN, which misses that bar, though the sources themselves scatter by 0.1 to 0.3 eV. The shifts of metal–metal bonds in GaSe and InSe had the right sign and were 33% too small, but are too few for a test. No shift at a vacancy or a hydride was checked.", "series": "XPS shifts: added H atoms in amorphous In–Zn oxide (In:Zn = 1:2)", "cell": {"name": "cell 7, site 103", "atoms_with_no_defect": "In24 Zn48 O84", "side_Å": 12.44, "film's_density_g/cm³": 6.17}, "charge": "−1", "hydrogen_is": "H on metal", "atoms_within_4_Å_of_the_defect_or_described_below,_by_their_numbers_in_this_cell,_xyz_in_Å": "H 156: 0.00 0.00 0.00; Zn 34: -0.83 1.41 0.22; In 17: -0.13 -1.94 -0.17; O 106: -0.24 -1.38 -2.24; O 110: -0.58 1.42 2.18; Zn 42: 2.58 -0.47 0.48; O 122: 2.42 1.20 -0.36; In 13: -0.06 -0.38 2.79; Zn 40: 0.33 0.31 -2.90; O 155: 2.06 -2.12 -0.46; O 103: -0.22 -2.29 1.96; O 143: -2.34 -2.01 0.04; O 107: -2.75 1.38 0.40; Zn 67: 1.56 2.81 0.10; O 153: -0.32 3.24 -0.21; O 135: 2.14 -0.29 2.46; Zn 25: -3.39 -0.44 -0.04; O 117: -0.02 2.23 -2.97; O 80: 2.34 0.05 -3.07; Zn 70: -2.61 1.65 2.42; Zn 36: 2.66 -1.72 -2.33; O 87: -2.83 -0.49 2.70", "about_this_form": ["This form came from a search for H on metal, which usually isn't the lowest at this charge: in r²SCAN a hydroxyl beside a metal–metal bond is often lower.", "The film doesn't go back once this defect is undone, so its changes include a lasting rearrangement."], "atoms": [{"line": "O 1s of atom 103", "is": "the most changed O within 4 Å", "neighbours_(and_how_many_O_each_metal_has)": "Zn at 1.97 Å (4 O), In at 2.08 Å (4 O), In at 2.16 Å (5 O), In at 2.55 Å (6 O)", "from_the_defect_Å": 3.02, "in_the_perfect_film": "Zn at 1.95 Å (4 O), In at 2.15 Å (6 O), In at 2.23 Å (6 O), Zn at 2.46 Å (5 O), In at 2.48 Å (6 O)", "moved_from_there_Å": 0.24, "initial-state_shift_in_r²SCAN_eV": 0.53, "of_which_the_change_from_the_perfect_film_eV": 0.62, "shift_with_the_hole_eV": {"r²SCAN": 0.46, "LAK": 0.48, "HSE06": 0.48}}, {"line": "Zn 2p of atom 34", "is": "the nearest metal to an H on metal", "neighbours": "O at 1.93, 1.95 and 1.98 Å; H at 1.65 Å; nearest metal Zn at 2.77 Å", "from_the_defect_Å": 1.65, "in_the_perfect_film": "O at 1.90, 1.92, 1.93 and 2.25 Å; nearest metal Zn at 2.83 Å", "moved_from_there_Å": 0.29, "initial-state_shift_in_r²SCAN_eV": 0.36, "of_which_the_change_from_the_perfect_film_eV": 0.21, "shift_with_the_hole_eV": {"r²SCAN": -0.01, "LAK": -0.05, "HSE06": -0.03}}], "other_atoms_within_4_Å": {"columns": "the atom (and its neighbours), its distance from the defect in Å, its initial-state shift in r²SCAN, and the change in that from the perfect film, in eV", "rows": ["In 17 (5 O and 1 H, was 6 O) 1.95 -0.05 0.32", "O 106 (In2Zn, was In2Zn2) 2.64 -0.25 -0.32", "O 110 (In2Zn2) 2.67 -0.41 -0.39", "Zn 42 (4 O, was 5 O) 2.67 -0.14 0.36", "O 122 (Zn3, was Zn4) 2.73 -0.51 -0.35", "In 13 (4 O, was 6 O) 2.81 0.38 0.48", "Zn 40 (4 O) 2.93 0.02 0.04", "O 155 (InZn3) 2.99 0.27 0.20", "O 143 (In2Zn) 3.09 -0.24 0.17", "O 107 (Zn4) 3.10 -0.33 -0.19", "Zn 67 (4 O) 3.22 -0.22 -0.11", "O 153 (InZn3) 3.26 0.12 0.18", "O 135 (In3Zn, was In3Zn2) 3.27 0.42 0.47", "Zn 25 (4 O) 3.41 -0.28 -0.19", "O 117 (InZn3) 3.71 0.02 0.25", "O 80 (InZn3) 3.86 0.08 -0.17", "Zn 70 (6 O, was 5 O) 3.92 -0.30 -0.40", "Zn 36 (4 O) 3.93 -0.19 0.01", "O 87 (In2Zn2) 3.94 -0.04 -0.08"]}, "initial-state_shifts_in_r²SCAN_of_the_cell's_84_O": {"mean_change_from_the_perfect_film_of_the_12_within_4_Å_eV": 0.03, "greatest_eV": {"here": 0.73, "at_the_same_sites_in_the_perfect_film": 0.58}, "number_over_+0.8_eV": {"here": 0, "at_the_same_sites_in_the_perfect_film": 0}}, "rough_addition_to_the_shifts_beside_the_defect_if_it_were_alone,_with_no_background_or_free_carriers,_as_a_point_charge_in_the_film's_calculated_static_permittivity_eV": -0.19, "mean_seconds_for_one_hole_on_16_vCPUs,_with_the_last_two_starting_from_r²SCAN's_orbitals": {"the start in PBEsol": 136, "r²SCAN": 259, "LAK": 265, "HSE06": 1433}, "run_times": ["r²SCAN ground state, with core levels and field gradients, in VASP, 2 runs (156 to 157 atoms): 345 to 590 s each on 16 vCPUs (AMD EPYC).", "single points with a core hole in r²SCAN, then LAK, then HSE06, in VASP, 2 runs (157 atoms): 2,009 to 2,180 s each on 16 vCPUs (AMD EPYC, Intel Xeon).", "LAK ground state, with core levels and field gradients, in VASP (157 atoms): 621 s on 16 vCPUs (Intel Xeon).", "HSE06 ground state, with core levels and field gradients, in VASP (157 atoms): 1,976 s on 16 vCPUs (Intel Xeon)."]}